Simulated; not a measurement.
{"formula": "SeAt", "space_group": "P-1", "property": "spin–orbit splittings at the band edges", "method": {"name": "r²SCAN with spin–orbit coupling", "program": "dft", "known_error": "In our tests on 11 semiconductors with no atom heavier than tellurium, r²SCAN's split-off energies were typically 5% under the measured ones (in Carrier and Wei, arXiv:cond-mat/0403409), while its gaps are usually too narrow, and its spin splittings have had only one test against measurement (Sakano et al., arXiv:1205.3005)."}, "notes": ["The bands, and so the gap, were made self-consistent with spin–orbit coupling, with no atom moved.", "The crystal has an inversion, which with time reversal keeps every level twofold, so no band's spins are split.", "Coordinates of k are in the reciprocal axes of the conventional cell.", "The remaining notes are on the crystal's structure and ground state.", "Nearly all the compounds of At from which the hull is built are copies of like elements' compounds, so a missing competing phase is likelier than usual.", "Spin–orbit coupling, left out unless a result names it, is strong in At. In our r²SCAN tests it raised four astatides' formation energies by 0.2 eV per At atom, lowered KAtF₄'s by as much, and narrowed the astatides' gaps by up to 0.9 eV."], "caution": "Some of these results are doubtful; see the notes after them.", "structure": {"cell": {"a": 4.603, "b": 6.436, "c": 6.609, "alpha": 94.46, "beta": 106.7, "gamma": 115.21}, "sites": [["Se", "2i", 0.2218, 0.4898, 0.1369], ["At", "1a", 0, 0, 0], ["At", "1g", 0, 0.5, 0.5]], "relaxed_in": "r²SCAN+rVV10", "starting_structure": "a guess, made by putting other elements into another crystal's structure, with its cell estimated from like compounds, by learned potentials and a fit to DFT's volumes"}, "values": {"r²SCAN_gap_without_the_coupling_eV": 0.99, "r²SCAN_gap_with_the_coupling_eV": 1.04, "valence_top_at": "zone-boundary point k = (0.5, −0.5, 0)", "conduction_bottom_at": "near k = (−0.26, 0.57, 0.15)", "valence_spin_splitting_meV": 0, "valence_spin_splitting_coefficient_α_eV_Å": 0, "conduction_spin_splitting_meV": 0, "conduction_spin_splitting_coefficient_α_eV_Å": 0}, "ground_state": {"method": "r²SCAN+rVV10", "program": "dft", "energy_above_hull_meV_per_atom": 26, "magnetic_order": "none"}, "notes_on_the_results": {"notes": ["In so narrow a gap the coupling may have inverted the bands, which this calculation doesn't check.", "Without the coupling, neither edge is a threefold level that lies clear of the other bands, so no split-off energy is given.", "The remaining notes are on the crystal's structure and ground state.", "At its size, the gap in r²SCAN+rVV10 is typically 20 to 40% too narrow, by our tests, and can be under half the real one."]}, "run_times": {"this_property": ["r²SCAN single point, 2 runs (4 atoms): 4 s (60 k-points) and 19 s (240 k-points) on 4 vCPUs.", "r²SCAN single point with band energies, 2 runs (4 atoms, 60 k-points): 5 s (bands at 22 k-points) and 27 s (bands at 213 k-points) on 4 vCPUs.", "r²SCAN+SOC single point with band energies (4 atoms, 60 k-points, with a search for the band edges over many further k-points): 3.7 min on 16 vCPUs (Intel Xeon).", "Together these used 63 vCPU-minutes."]}}